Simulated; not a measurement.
{"formula": "Rb2Pu3AsO12", "space_group": "P-1", "property": "Bader charges", "method": {"name": "r²SCAN+U (U = 1 eV on Pu), with Bader's analysis of the density", "program": "our DFT code", "known_error": "In our tests on over 100 crystals, our DFT code's and VASP's mean charges of an element differed by 0.01 e in the median, and by about 0.3 e at most, in perchlorates, where our DFT code's match a calculation with all the electrons."}, "notes": ["Sites are numbered by element in the order of the structure's list, and are given only where an element's atoms differ by 0.05 e or more.", "A Bader charge is not an oxidation state: in a salt it's usually smaller, and in an alloy it also counts how the atoms share the space.", "Our own script averages the atoms' charges, and gives any maximum of the density on a bond between two like atoms of a non-metal or metalloid to those atoms.", "The values leave out spin–orbit coupling.", "The remaining notes are on the crystal's structure and ground state.", "r²SCAN+U can choose the wrong magnetic order, or give one to a crystal that really has none.", "With a U, an order of the f orbitals can distort a crystal far more than it really does."], "caution": "The crystal's structure or ground state is in some doubt; see the notes after the results.", "structure": {"cell": {"a": 7.417, "b": 7.433, "c": 7.439, "alpha": 63.47, "beta": 62.96, "gamma": 63.83}, "sites": [["Rb", "2i", 0.1275, 0.6742, 0.6013], ["Pu", "1a", 0, 0, 0], ["Pu", "1e", 0.5, 0.5, 0], ["Pu", "1f", 0.5, 0, 0.5], ["As", "1d", 0.5, 0, 0], ["O", "2i", 0.1505, 0.7072, 0.061], ["O", "2i", 0.1955, 0.0535, 0.6514], ["O", "2i", 0.2137, 0.0568, 0.0534], ["O", "2i", 0.4356, 0.3531, 0.2946], ["O", "2i", 0.4425, 0.9415, 0.2774], ["O", "2i", 0.446, 0.2852, 0.9484]], "relaxed_in": "r²SCAN+U (U = 1 eV on Pu)", "starting_structure": "a calculated one from the Alexandria database"}, "values": {"mean_charges_e": {"Rb": 0.92, "Pu": 2.68, "As": 2.9, "O": -1.07}, "charges_of_unlike_sites_e": {"Pu1": 2.72, "Pu2": 2.71, "Pu3": 2.61, "O1": -0.99, "O2": -1.06, "O3": -1.09, "O4": -1.0, "O5": -1.17, "O6": -1.08}, "mean_basin_volumes_Å3": {"Rb": 31.1, "Pu": 14.5, "As": 5.9, "O": 16.2}}, "ground_state": {"method": "r²SCAN+U", "program": "our DFT code", "energy_above_hull_meV_per_atom": 137, "magnetic_order": "ferromagnetic", "kind_of_order_is_decided_in_this_method": false}, "notes_on_the_results": {"notes": ["The remaining notes are on the crystal's structure and ground state.", "The crystal's relaxation began in space group R-3m with 18 atoms in the primitive cell, and didn't keep that symmetry.", "The ground state's moments on plutonium are the spins alone, without the orbital moments that spin–orbit coupling brings. The real moments on plutonium, and their order, may be quite different, or they may vanish.", "The magnetic order is undecided, since the lowest states are too close to rank with confidence.", "The gap depends on the order: in r²SCAN+U and on the same k-points, another state, with opposed spins and no net moment, has a gap that is 0.11 eV wider."]}, "run_times": {"this_property": ["Our DFT code, r²SCAN+U single point with Bader charges (18 atoms, 144 k-points, spin-polarised): 2.4 min on 16 vCPUs (Intel Xeon)."]}}